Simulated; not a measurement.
{"formula": "Sr6PdSb2", "space_group": "P-62m", "property": "electric field gradients and quadrupole couplings", "method": {"name": "r²SCAN+rVV10", "program": "our DFT code", "known_error": "In our tests on 74 crystals, none a known magnet or with a U, 83 quadrupole couplings lay typically 10% from the measured ones, but small ones can be far off, and in four salts with nearly degenerate d orbitals Fe's Mössbauer splittings were mostly 1.6 to 3 times too large."}, "notes": ["The gradients are for atoms at rest. Vzz is the tensor's principal value of largest size. A coupling is the size of eQVzz/h, for the isotope's tabulated quadrupole moment Q (Stone, IAEA, INDC(NDS)-0833, 2021). A site's number counts its element's sites in the structure's order.", "Spin–orbit coupling is left out, which can move the gradients at and beside Sb. In our tests it moved some heavy elements' by next to nothing, and Bi's in Bi₂Se₃ by over half.", "The gradient at Pd is what is left of large parts that cancel. In our repeats of gradients over 0.3 × 10²¹ V/m² that passed our other checks, our DFT code's and VASP's sizes differed by over a quarter at 3 of 36 sites of Pd and 12 of 55 of Pt.", "The gradients are those of the magnetic state, whose order, uneven filling of the orbitals or slight distortion can give a site a gradient or an asymmetry that the structure's symmetry forbids. Where it makes a site's atoms differ, the largest is given. An NQR line leaves out the hyperfine field of that order, which would split it."], "caution": "Some of these results are doubtful; see the notes after them.", "structure": {"cell": {"a": 8.779, "c": 4.784}, "sites": [["Sr", "3f", 0.4127, 0, 0], ["Sr", "3g", 0.7524, 0, 0.5], ["Pd", "1a", 0, 0, 0], ["Sb", "2d", "1/3", "2/3", 0.5]], "relaxed_in": "r²SCAN+rVV10", "starting_structure": "a calculated one from the Alexandria database"}, "values": {"sites": {"Sr1": {"Vzz_1e21_V_per_m2": -2.01, "asymmetry": 0.92, "isotope": "87Sr", "quadrupole_coupling_size_MHz": 14.8, "highest_NQR_line_MHz": 2.29}, "Sr2": {"Vzz_1e21_V_per_m2": 2.65, "asymmetry": 0.08, "isotope": "87Sr", "quadrupole_coupling_size_MHz": 19.5, "highest_NQR_line_MHz": 3.25}, "Pd": {"Vzz_1e21_V_per_m2": 7.51, "asymmetry": 0.0, "isotope": "105Pd", "quadrupole_coupling_size_MHz": 120, "highest_NQR_line_MHz": 35.9}, "Sb": {"Vzz_1e21_V_per_m2": 0.07, "asymmetry": 0.0, "Vzz_axis": "along c", "isotope": "121Sb", "quadrupole_coupling_size_MHz": 0.876, "highest_NQR_line_MHz": 0.263}}}, "ground_state": {"method": "r²SCAN+rVV10", "program": "our DFT code", "energy_above_hull_meV_per_atom": 79, "magnetic_order": "ferromagnetic", "kind_of_order_is_decided_in_this_method": false}, "notes_on_the_results": {"notes": ["At Sb, a coarser mesh of k-points changes the gradient by 12%.", "By Löwdin's projections, Sb's p orbital along the axis of Vzz holds 1.34 electrons, and the two across it 1.33 each on average. These counts move charge from anions to cations, so they compare only between sites with like neighbours, and to about 0.03 electron. In our tests an imbalance of under 0.2 electron followed the gradient poorly.", "At Sr1, Sr2 and Pd, a coarser mesh of k-points may change the gradient by up to a quarter, or by 0.04 × 10²¹ V/m² where it is small.", "Where the asymmetry is near 1, Vzz's sign and axis say little.", "The remaining notes are on the crystal's structure and ground state.", "The magnetic order is undecided, since a rougher run with opposed spins, which are slight within the atomic spheres, ended near or below parallel spins and wasn't followed up. DFT often gives a metal weak moments that the real one lacks, so this one's may not be real."]}, "run_times": {"this_property": ["Our DFT code, r²SCAN+rVV10 single point with electric field gradients, 2 runs (9 atoms, spin-polarised): 80 s (832 k-points) and 3.2 min (1,700 k-points) on 16 vCPUs (Intel Xeon).", "Our DFT code, r²SCAN+rVV10 single point (9 atoms, 396 k-points, spin-polarised): 74 s on 16 vCPUs (Intel Xeon).", "Together these used 93 vCPU-minutes."]}}